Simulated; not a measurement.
{"formula": "LiCdBO3", "space_group": "P-6", "property": "Seebeck coefficient against doping and temperature", "of": {"carriers": "holes"}, "method": {"name": "Boltzmann equation at a constant relaxation time, on HSE06's bands with spin–orbit coupling, as our own script fitted them to its levels and r²SCAN's", "program": "The DFT code and BoltzTraP2 26.3.1", "known_error": "In our only tests with gaps over 1 eV in r²SCAN, on three oxides and TiCoSb, whose gaps reach 2.2 eV, it fell short of all 14 measured coefficients, typically by a third."}, "notes": ["BoltzTraP2 interpolated the bands from 68 k-points that symmetry leaves distinct, and misses further points near the edges by about 1 meV.", "Each mass is that of one parabolic band with as many holes and the same conductivity or Seebeck coefficient.", "The values without an axis are for grains of all orientations side by side.", "While one sign of carrier conducts, the coefficient depends on how the relaxation time changes with energy, and not on its length. The second set of values has scattering in proportion to the density of states, which in doped crystals missed measurements by more, nearly always falling short, and sometimes had the wrong sign.", "The highest power factor is sought among the dopings of 10¹⁷ to 10²¹ per cm³ that give the coefficient the carriers' own sign, and leave the Fermi level within 0.5 eV of the gap.", "Doping only moves the Fermi level in the static crystal's bands, which is crude at 10²¹ per cm³. Phonon drag and polarons are left out, and whether the crystal can be so doped or so heated isn't calculated.", "The remaining notes are on the crystal's structure and ground state.", "The gap in r²SCAN is typically 20 to 30% too narrow, by our tests."], "structure": {"cell": {"a": 8.312, "c": 3.255}, "sites": [["Li", "3j", 0.3832, 0.0413, 0], ["Cd", "3k", 0.0302, 0.7027, 0.5], ["B", "1a", 0, 0, 0], ["B", "1c", "1/3", "2/3", 0], ["B", "1f", "2/3", "1/3", 0.5], ["O", "3j", 0.1915, 0.1055, 0], ["O", "3j", 0.2276, 0.4755, 0], ["O", "3k", 0.5402, 0.1446, 0.5]], "relaxed_in": "r²SCAN", "starting_structure": "a measured one from the Crystallography Open Database"}, "values": {"net_doping_per_cm3": [1e+18, 1e+19, 1e+20, 1e+21], "seebeck_coefficient_microvolt_per_K": {"300 K": [582, 384, 196, 55], "600 K": [668, 470, 274, 96], "900 K": [720, 522, 325, 142]}, "seebeck_coefficient_with_scattering_by_density_of_states_microvolt_per_K": {"300 K": [527, 331, 149, 23], "600 K": [615, 417, 223, 47], "900 K": [664, 466, 269, 81]}, "seebeck_coefficient_by_axis_microvolt_per_K": {"a": {"300 K": [580, 383, 195, 51], "600 K": [665, 467, 271, 90], "900 K": [714, 515, 318, 132]}, "c": {"300 K": [584, 387, 198, 63], "600 K": [676, 478, 283, 110], "900 K": [735, 537, 340, 161]}}, "conductivity_over_relaxation_time_1e18_per_ohm_m_s": {"300 K": [0.014, 0.14, 1.3, 12], "600 K": [0.012, 0.12, 1.2, 9.5], "900 K": [0.0093, 0.092, 0.91, 7.3]}, "conductivity_over_relaxation_time_by_axis_1e18_per_ohm_m_s": {"a": {"300 K": [0.015, 0.15, 1.4, 12], "600 K": [0.013, 0.13, 1.2, 9.8], "900 K": [0.0096, 0.096, 0.93, 7.4]}, "c": {"300 K": [0.012, 0.12, 1.1, 10], "600 K": [0.011, 0.11, 1.0, 9.0], "900 K": [0.0086, 0.086, 0.85, 7.2]}}, "fermi_level_below_the_valence_band_top_eV": {"300 K": [-0.11, -0.05, 0.02, 0.17], "600 K": [-0.28, -0.16, -0.03, 0.14], "900 K": [-0.48, -0.3, -0.12, 0.1]}, "conductivity_mass_in_electron_masses": {"300 K": [2.1, 2.1, 2.1, 2.4], "600 K": [2.4, 2.4, 2.4, 3.0], "900 K": [3.0, 3.0, 3.1, 3.9]}, "seebeck_mass_in_electron_masses": {"300 K": [2.0, 2.0, 2.0, 1.9], "600 K": [1.9, 1.9, 1.9, 1.7], "900 K": [1.9, 1.9, 1.9, 1.9]}, "highest_power_factor_over_relaxation_time_1e10_W_per_m_K2_s": {"300 K": 5.6, "600 K": 12, "900 K": 15}, "doping_at_that_power_factor_per_cm3": {"300 K": 2e+20, "600 K": 4e+20, "900 K": 6e+20}, "seebeck_coefficient_at_that_power_factor_microvolt_per_K": {"300 K": 136, "600 K": 167, "900 K": 178}, "gap_of_these_bands_eV": 3.89}, "ground_state": {"method": "r²SCAN", "program": "dft", "energy_above_hull_meV_per_atom": 0, "magnetic_order": "none"}, "notes_on_the_results": {"notes": ["The bands are r²SCAN's, corrected by a fit to HSE06's own levels at 36 k-points. Near the edges the fit misses a point that is left out of it by about 5 meV, on average.", "The bands have a gap of 3.89 eV, against a gap of 2.73 eV in r²SCAN with spin–orbit coupling.", "Within 0.3 eV of their top, the valence bands have maxima at A (one valley). Valleys with a barrier of under 15 meV between them count as one."]}, "run_times": {"this_property": ["r²SCAN+SOC single point with band energies, 5 runs (18 atoms, 63 k-points): from 8 s (bands at 3 k-points) to 22 s (bands at 58 k-points) on 16 vCPUs (AMD EPYC), summing to 64 s.", "Gaussian-process model of a hybrid's correction to the bands, 3 runs: 1 s each on 4 vCPUs (Intel Xeon), summing to 3 s.", "HSE06+SOC single point with band energies, 2 runs (18 atoms, 20 k-points, light settings): 3.2 min (bands at 12 k-points) and 4.0 min (bands at 18 k-points) on 16 vCPUs (AMD EPYC).", "BoltzTraP2, band interpolation and Boltzmann transport (18 atoms, 18 bands, 68 irreducible k-points): 6 s on 4 vCPUs (Intel Xeon).", "BoltzTraP2, band interpolation and search for valleys (18 atoms, 18 bands, 68 irreducible k-points): 2 s on 4 vCPUs (Intel Xeon).", "Together these used 2.2 vCPU-hours."]}}